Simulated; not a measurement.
{"formula": "Ra2FeTaO6", "space_group": "Fm-3m", "property": "orbital make-up of the electronic states", "method": {"name": "r²SCAN+U (U = 2.5 eV on Fe), with Löwdin's projections of the states", "program": "our DFT code", "known_error": "In our tests on eleven compounds of Cr to Ni, VASP's U, which acts on other orbitals than our DFT code's, gave the d states 1 to 9 points more of the valence edge, in one made the lowest empty state another band's, and moved the d states' centre up by up to 0.4 eV and the anion's p down by up to 0.6 in the five where those were compared, while another choice of orbitals often changes a share by 10 to 60% of itself."}, "notes": ["Our DFT code projects the states on free atoms' orbitals, made orthogonal by Löwdin's method, and our own script averages over energy, so counts and shares are approximate.", "A shell's centre is the mean energy of the middle 80% of its filled states, over all its element's atoms, and its marks are the means around their 10% and 90% points. Its count includes its share of the bonds, so a formally empty shell has one too.", "What a shell has below the lowest energy that is counted, as in the 2s bands of N, O and F, is left out, so its count can be short.", "Energies are from the valence-band top, and states are counted down to −12 eV. A shell may have gaps between its marks, so its centre is a mean and needn't be a level. Weight in a distant band can pull a mark far out, and the centre too.", "The U lowers the filled states of the shell that it acts on and raises the empty ones, so these figures depend on its size.", "The shares of the highest filled and the lowest empty state are means over any states that are degenerate with them. Those within 0.3 eV can differ, since a flatter band nearby can outweigh that state.", "The rest of the states lies in shells that aren't named, such as most elements' outer s, or in no orbital, as between the atoms. Most metals' empty p shells aren't projected on, so their neighbours' counts and shares take in part of that weight.", "The empty d shell of Ra is projected on for the shares, and not for the counts.", "The d shell of Ra is wide enough to take in part of the neighbours' states, so its weight in the filled states can be too high.", "These states are calculated without spin–orbit coupling, which would split Ta 5d.", "The remaining notes are on the crystal's structure and ground state.", "Nearly all the compounds of Ra from which the hull is built are copies of like elements' compounds, so a missing competing phase is likelier than usual.", "In our tests on oxides, the gap in r²SCAN with a U missed measured ones by 0.5 eV on average, and was about as often too wide as too narrow.", "With spin–orbit coupling a gap in r²SCAN+U is usually too narrow, so it needn't be nearer the real one than the gap without.", "r²SCAN+U can choose the wrong magnetic order, or give one to a crystal that really has none."], "structure": {"cell": {"a": 8.226}, "sites": [["Ra", "8c", 0.25, 0.25, 0.25], ["Fe", "4a", 0, 0, 0], ["Ta", "4b", 0.5, 0.5, 0.5], ["O", "24e", 0.2552, 0, 0]], "relaxed_in": "r²SCAN+U (U = 2.5 eV on Fe)", "starting_structure": "a guess, made by putting other elements into another crystal's structure, with its cell estimated from like compounds, by learned potentials and a fit to DFT's volumes"}, "values": {"filled_shells": {"Fe 3d": {"electrons_per_atom": 5.6, "centre_eV": -5.8, "lower_mark_eV": -6.6, "upper_mark_eV": -1.8}, "Ta 5d": {"electrons_per_atom": 2.4, "centre_eV": -3.21, "lower_mark_eV": -6.2, "upper_mark_eV": -2.0}, "O 2p": {"electrons_per_atom": 5.2, "centre_eV": -1.85, "lower_mark_eV": -4.6, "upper_mark_eV": -0.4}}, "shares_within_0.3_eV_of_the_valence_band_top_percent": {"O 2p": 94, "Fe 3d": 2, "Ra 6d": 1, "the rest": 3}, "shares_within_0.3_eV_of_the_conduction_band_bottom_percent": {"Fe 3d": 85, "O 2p": 7, "Ta 5d": 6, "Ra 6d": 1, "the rest": 1}, "shares_of_the_highest_filled_state_percent": {"O 2p": 92, "Fe 3d": 4, "the rest": 4}, "shares_of_the_lowest_empty_state_percent": {"Fe 3d": 85, "Ta 5d": 8, "O 2p": 4, "Ra 6d": 2, "the rest": 1}}, "ground_state": {"method": "r²SCAN+U", "program": "our DFT code", "energy_above_hull_meV_per_atom": 0, "magnetic_order": "antiferromagnetic"}, "run_times": {"this_property": ["Our DFT code, r²SCAN+U single point with density of states, 2 runs (20 atoms, 5×5×5 k-mesh, 11×11×11 k-mesh for the density of states, spin-polarised): 41 to 57 s each on 16 vCPUs.", "Of these, the runs added for the analysis of the shells (methods run: r²SCAN+U) used 11 vCPU-minutes.", "Of these, the runs added for the analysis of the band edges (methods run: r²SCAN+U) used 15 vCPU-minutes.", "A calculation may also rest on runs that weren't added for it."]}}